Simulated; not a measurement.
{"material": "VPt on Cd₂SeTe(110)", "family": "metallic compounds on III–V and II–VI semiconductors", "design": {"semiconductor": "Cd2SeTe", "face": "(110)", "contact": "VPt"}, "name": "VPt on Cd₂SeTe(110)", "semiconductor": "Cd2SeTe", "semiconductor_face": "(110)", "contact": "VPt", "contact_structure": "relaxed from COD 1538690", "contact_space_group": "P4/mmm", "spin": "none, so any magnetic order is left out", "terminating_element": null, "segregated_element": null, "method": "Periodic cells of alternating semiconductor and contact, each with two interfaces and its own orientation of the contact, which takes the strain. The learned potential PET-MAD chose each cell's endings and arrangement. Our DFT code then relaxed all but the semiconductor's middle in r²SCAN (PAW, 480 eV). A barrier joins r²SCAN's Fermi level to the bulk's HSE06 band edges through the electrostatic potential in that middle, with spin–orbit coupling in the valence edge. It and the interface energy are means of the cell's two interfaces. The interface energy is against the bulk semiconductor and the strained contact, whose strain energy is the learned potential's, at the chemical potentials given, which are in the middle of any range that is left free, and against the pure element for any added atoms. That with no reservoir has each cell at the potentials that favour it least, of those that the two crystals allow with the difference between the two mixed elements held as given. A relaxation has settled once its forces are under 0.12 eV/Å and the next step promises under 0.03 eV, or once they are under 0.35 eV/Å and two steps have gained under 0.03 eV.", "check_against_measurements": {"summary": "This method failed its comparison with measurements on such contacts. Against 47 published barriers of cleanly laid contacts on III–V crystals, nearly all pure metals and two on an antimony-covered face, it was 0.30 eV off (root mean square), and 0.19 eV too low on average. The difference between two contacts on one crystal was 0.22 eV off, which is worse than the 0.17 eV of predicting none, though the difference between two semiconductors under one metal did beat that. These compounds, the ordered alloys and interface energies are unchecked. So these values are this method's, and aren't known to be a real contact's.", "properties": {}}, "notes": ["every interface is clean and at 0 K; the search lets the outer 3 to 4 Å of each crystal mix, which for a reactive metal can take up most or all of the contact, as that may be only 11 Å thick", "the search is short and can miss the lowest arrangement, and the barriers have no image lowering or band bending", "the k-mesh is shifted to leave out the zone's centre, so states at a band's very edge aren't sampled; a negative barrier means that the Fermi level lies in the band, and its size is rough", "VASP supplied the band edges' small steps from the k-mesh to the true extrema, and the spin–orbit shift", "the two mixed elements' chemical potentials differ as the energies of formation of CdSe and CdTe do, or as nearly as the contact allows", "Cd₂SeTe is an ordered crystal, which stands for the alloy with equal parts", "a parent compound's calculated gap is 0.2 to 0.4 eV too narrow, so this crystal's is probably narrower than the real alloy's", "the comparison with measurements above has no II–VI crystal; in a separate one, electron barriers on ZnS, ZnTe and CdTe were nearly 0.4 eV too low"], "caution": "Some of these results are doubtful; see the notes after them.", "electron_barrier_eV": -0.29, "hole_barrier_eV": 1.39, "hse06_band_gap_eV": 1.1, "interface_energy_J_per_m2": 1.18, "interface_energy_with_no_reservoir_J_per_m2": 1.7, "values_are": "means over the cells", "cells_without_a_result": 0, "barrier_standard_error_eV": 0.07, "barrier_standard_error_is": "from the 0.14 eV by which such a contact's cells usually scatter", "chemical_potentials_against_the_elements_eV": {"Cd": -0.55, "Se": -0.95, "Te": -0.55, "V": -0.62, "Pt": -0.62}, "cells": [{"contact_face": "(001)", "contact_strains_percent": [2.2, -3.4], "area_angstrom2": 85.4, "formula": "Cd39Pt48Se18Te21V36", "electron_barrier_eV": -0.22, "hole_barrier_eV": 1.32, "interface_energy_J_per_m2": 0.92, "k_mesh": [4, 2, 1], "largest_force_eV_per_angstrom": 0.041, "relaxation_settled": true, "thickest_mixed_layer_angstrom": 0.0, "contact_atoms": 84, "contact_atoms_over_3.6_angstrom_from_the_semiconductors": 60, "structure_from_the_learned_potential": {"lattice_angstrom": [[4.501, 6.324, 0.0], [-9.002, 6.324, 0.0], [4.842, -2.626, 43.202]], "species": ["V", "V", "V", "V", "V", "V", "V", "V", "V", "V", "V", "V", "Pt", "Pt", "Pt", "Pt", "Pt", "Pt", "Pt", "Pt", "Pt", "Pt", "Pt", "Pt", "Te", "Te", "Cd", "Cd", "Te", "Cd", "Cd", "Se", "Se", "Cd", "Se", "Cd", "Te", "Te", "Te", "Cd", "Cd", "Cd", "Se", "Cd", "Se", "Cd", "Se", "Cd", "Cd", "Te", "Cd", "Te", "Cd", "Te", "Se", "Cd", "Se", "Cd", "Se", "Cd", "Cd", "Te", "Cd", "Te", "Cd", "Te", "Se", "Cd", "Se", "Cd", "Se", "Cd", "Cd", "Te", "Cd", "Te", "Cd", "Te", "Se", "Cd", "Se", "Cd", "Se", "Cd", "Cd", "Cd", "Cd", "Te", "Te", "Te", "Cd", "Se", "Cd", "Se", "Se", "Cd", "Cd", "Te", "Cd", "Cd", "Te", "Te", "Pt", "Pt", "Pt", "Pt", "Pt", "Pt", "Pt", "Pt", "Pt", "Pt", "Pt", "Pt", "V", "V", "V", "V", "V", "V", "V", "V", "V", "V", "V", "V", "Pt", "Pt", "Pt", "Pt", "Pt", "Pt", "Pt", "Pt", "Pt", "Pt", "Pt", "Pt", "V", "V", "V", "V", "V", "V", "V", "V", "V", "V", "V", "V", "Pt", "Pt", "Pt", "Pt", "Pt", "Pt", "Pt", "Pt", "Pt", "Pt", "Pt", "Pt"], "cartesian_positions_angstrom": [[-2.311, 8.418, -17.709], [0.661, 6.298, -17.699], [-7.567, 7.394, -17.702], [-4.575, 5.259, -17.696], [-5.3, 10.518, -17.691], [-1.557, 3.109, -17.686], [-1.952, 5.772, -17.678], [-4.946, 7.907, -17.673], [-2.67, 11.044, -17.674], [3.303, 6.852, -17.672], [0.307, 8.938, -17.671], [1.064, 3.652, -17.667], [2.182, 5.249, -15.866], [-4.182, 12.101, -15.865], [-6.063, 6.309, -15.836], [-3.09, 4.204, -15.83], [-0.448, 4.714, -15.827], [-0.808, 7.344, -15.825], [-3.441, 6.834, -15.819], [-3.816, 9.475, -15.814], [-1.194, 9.992, -15.788], [1.793, 7.865, -15.783], [-6.428, 8.951, -15.771], [-0.044, 2.072, -15.754], [-1.72, 3.08, -13.856], [-2.303, 8.381, -13.802], [-5.295, 10.744, -13.726], [-4.579, 5.376, -13.692], [-7.324, 7.478, -13.672], [0.685, 6.142, -13.669], [2.08, 3.048, -11.341], [0.213, 4.991, -11.248], [-4.611, 10.843, -11.181], [-2.25, 9.61, -11.174], [-4.522, 4.789, -11.149], [-2.114, 3.649, -11.051], [-2.154, 1.703, -9.056], [-6.84, 7.831, -9.025], [-2.214, 7.88, -8.996], [-4.576, 12.451, -9.003], [-4.518, 6.295, -8.895], [0.125, 6.323, -8.922], [-4.496, 4.727, -6.739], [-2.258, 9.591, -6.74], [-4.531, 11.03, -6.749], [2.23, 3.224, -6.768], [0.033, 4.768, -6.759], [-2.215, 3.295, -6.717], [-4.501, 6.213, -4.5], [-2.25, 7.905, -4.5], [-4.501, 12.537, -4.5], [-6.751, 7.905, -4.5], [0.0, 6.213, -4.5], [2.25, 7.905, -4.5], [-4.501, 4.744, -2.25], [-2.25, 9.598, -2.25], [-4.501, 11.068, -2.25], [2.25, 3.273, -2.25], [0.0, 4.744, -2.25], [-2.25, 3.273, -2.25], [-4.501, 6.213, 0.0], [-2.25, 7.905, 0.0], [-4.501, 12.537, 0.0], [-6.751, 7.905, 0.0], [0.0, 6.213, 0.0], [2.25, 7.905, 0.0], [-4.501, 4.744, 2.25], [-2.25, 9.598, 2.25], [-4.501, 11.068, 2.25], [2.25, 3.273, 2.25], [0.0, 4.744, 2.25], [-2.25, 3.273, 2.25], [-4.501, 6.213, 4.5], [-2.25, 7.905, 4.5], [-4.501, 12.537, 4.5], [-6.751, 7.905, 4.5], [0.0, 6.213, 4.5], [2.25, 7.905, 4.5], [-4.541, 4.708, 6.749], [-2.279, 9.548, 6.77], [-4.477, 11.092, 6.756], [2.275, 3.294, 6.72], [-0.005, 4.729, 6.739], [-2.268, 3.268, 6.741], [-0.038, 6.3, 8.893], [-8.895, 6.332, 8.91], [-4.594, 6.132, 9.0], [-2.234, 1.56, 8.997], [-2.358, 7.837, 9.028], [-6.673, 8.031, 9.059], [2.368, 3.662, 11.046], [-0.042, 4.795, 11.149], [-2.27, 3.3, 11.167], [-4.635, 4.52, 11.177], [-4.308, 11.328, 11.239], [-2.447, 9.384, 11.344], [-8.35, 6.151, 13.665], [-2.851, 7.502, 13.666], [-0.112, 5.385, 13.692], [-5.317, 4.452, 13.725], [-2.332, 2.075, 13.805], [-6.246, 9.42, 13.858], [-4.574, 8.411, 15.755], [-1.957, 8.968, 15.771], [-7.239, 7.879, 15.78], [-1.223, 3.685, 15.785], [-3.848, 3.171, 15.813], [1.027, 6.85, 15.816], [-0.837, 1.035, 15.82], [-4.979, 11.054, 15.824], [1.38, 4.223, 15.828], [-1.594, 6.326, 15.835], [-6.849, 5.266, 15.866], [-4.214, 5.793, 15.877], [-3.469, 9.991, 17.667], [0.276, 2.629, 17.67], [-0.476, 7.922, 17.673], [-5.733, 6.87, 17.674], [-2.697, 4.732, 17.675], [2.517, 5.788, 17.677], [-6.088, 9.448, 17.685], [-5.333, 4.206, 17.693], [-0.105, 5.274, 17.696], [-8.372, 6.311, 17.7], [-2.343, 2.107, 17.708], [-3.095, 7.413, 17.706], [-4.22, 5.794, 19.634], [-1.97, 8.956, 19.644], [-4.597, 8.427, 19.647], [-7.222, 7.9, 19.64], [-6.846, 5.264, 19.642], [-4.972, 11.058, 19.635], [1.405, 4.209, 19.641], [-1.219, 3.682, 19.644], [-0.846, 1.047, 19.642], [1.03, 6.848, 19.64], [-1.595, 6.321, 19.647], [-3.845, 3.158, 19.644], [-5.726, 6.843, 21.598], [-3.473, 10.004, 21.6], [-6.1, 9.479, 21.605], [0.277, 2.626, 21.6], [-8.349, 6.312, 21.602], [2.528, 5.79, 21.596], [-0.096, 5.264, 21.603], [-2.724, 4.736, 21.598], [-2.349, 2.102, 21.605], [-0.473, 7.904, 21.599], [-3.099, 7.371, 21.604], [-5.349, 4.211, 21.606], [-4.224, 5.79, 23.558], [-1.972, 8.952, 23.563], [-4.599, 8.421, 23.57], [-7.223, 7.896, 23.562], [-6.849, 5.263, 23.565], [-4.973, 11.058, 23.562], [1.403, 4.21, 23.564], [-1.222, 3.684, 23.557], [-0.846, 1.045, 23.561], [1.029, 6.846, 23.56], [-1.597, 6.318, 23.561], [-3.846, 3.158, 23.571]]}, "structure_relaxed_in_r2scan": {"lattice_angstrom": [[4.501, 6.324, 0.0], [-9.002, 6.324, 0.0], [4.845, -2.623, 43.212]], "species": ["V", "V", "V", "V", "V", "V", "V", "V", "V", "V", "V", "V", "Pt", "Pt", "Pt", "Pt", "Pt", "Pt", "Pt", "Pt", "Pt", "Pt", "Pt", "Pt", "Te", "Te", "Cd", "Cd", "Te", "Cd", "Cd", "Se", "Se", "Cd", "Se", "Cd", "Te", "Te", "Te", "Cd", "Cd", "Cd", "Se", "Cd", "Se", "Cd", "Se", "Cd", "Cd", "Te", "Cd", "Te", "Cd", "Te", "Se", "Cd", "Se", "Cd", "Se", "Cd", "Cd", "Te", "Cd", "Te", "Cd", "Te", "Se", "Cd", "Se", "Cd", "Se", "Cd", "Cd", "Te", "Cd", "Te", "Cd", "Te", "Se", "Cd", "Se", "Cd", "Se", "Cd", "Cd", "Cd", "Cd", "Te", "Te", "Te", "Cd", "Se", "Cd", "Se", "Se", "Cd", "Cd", "Te", "Cd", "Cd", "Te", "Te", "Pt", "Pt", "Pt", "Pt", "Pt", "Pt", "Pt", "Pt", "Pt", "Pt", "Pt", "Pt", "V", "V", "V", "V", "V", "V", "V", "V", "V", "V", "V", "V", "Pt", "Pt", "Pt", "Pt", "Pt", "Pt", "Pt", "Pt", "Pt", "Pt", "Pt", "Pt", "V", "V", "V", "V", "V", "V", "V", "V", "V", "V", "V", "V", "Pt", "Pt", "Pt", "Pt", "Pt", "Pt", "Pt", "Pt", "Pt", "Pt", "Pt", "Pt"], "cartesian_positions_angstrom": [[-2.307, 8.416, -17.74], [0.669, 6.302, -17.686], [-7.556, 7.381, -17.728], [-4.577, 5.257, -17.683], [-5.305, 10.518, -17.68], [-1.564, 3.125, -17.722], [-1.946, 5.774, -17.691], [-4.944, 7.908, -17.688], [-2.67, 11.045, -17.696], [3.295, 6.844, -17.706], [0.314, 8.941, -17.684], [1.08, 3.672, -17.695], [2.188, 5.256, -15.876], [-4.176, 12.112, -15.897], [-6.068, 6.313, -15.871], [-3.079, 4.204, -15.884], [-0.45, 4.711, -15.865], [-0.815, 7.352, -15.872], [-3.442, 6.844, -15.86], [-3.808, 9.477, -15.865], [-1.197, 9.99, -15.837], [1.805, 7.88, -15.846], [-6.431, 8.946, -15.84], [-0.047, 2.08, -15.884], [-1.724, 3.095, -13.853], [-2.296, 8.386, -13.784], [-5.305, 10.845, -13.713], [-4.569, 5.344, -13.72], [-7.306, 7.504, -13.675], [0.71, 6.093, -13.678], [2.062, 3.021, -11.35], [0.21, 4.981, -11.194], [-4.627, 10.806, -11.13], [-2.253, 9.61, -11.168], [-4.533, 4.794, -11.132], [-2.122, 3.655, -11.068], [-2.161, 1.697, -9.056], [-6.844, 7.814, -8.999], [-2.21, 7.873, -8.974], [-4.584, 12.434, -9.005], [-4.516, 6.282, -8.899], [0.125, 6.302, -8.898], [-4.494, 4.728, -6.724], [-2.257, 9.602, -6.75], [-4.531, 11.031, -6.73], [2.233, 3.23, -6.778], [0.034, 4.758, -6.728], [-2.219, 3.291, -6.738], [-4.501, 6.213, -4.5], [-2.25, 7.905, -4.5], [-4.501, 12.537, -4.5], [-6.751, 7.905, -4.5], [0.0, 6.213, -4.5], [2.25, 7.905, -4.5], [-4.501, 4.744, -2.25], [-2.25, 9.598, -2.25], [-4.501, 11.068, -2.25], [2.25, 3.273, -2.25], [0.0, 4.744, -2.25], [-2.25, 3.273, -2.25], [-4.501, 6.213, 0.0], [-2.25, 7.905, 0.0], [-4.501, 12.537, 0.0], [-6.751, 7.905, 0.0], [0.0, 6.213, 0.0], [2.25, 7.905, 0.0], [-4.501, 4.744, 2.25], [-2.25, 9.598, 2.25], [-4.501, 11.068, 2.25], [2.25, 3.273, 2.25], [0.0, 4.744, 2.25], [-2.25, 3.273, 2.25], [-4.501, 6.213, 4.5], [-2.25, 7.905, 4.5], [-4.501, 12.537, 4.5], [-6.751, 7.905, 4.5], [0.0, 6.213, 4.5], [2.25, 7.905, 4.5], [-4.54, 4.708, 6.728], [-2.276, 9.556, 6.777], [-4.475, 11.083, 6.727], [2.273, 3.292, 6.737], [-0.002, 4.729, 6.723], [-2.266, 3.28, 6.749], [-0.033, 6.287, 8.894], [-8.891, 6.304, 8.895], [-4.598, 6.116, 8.999], [-2.224, 1.55, 8.972], [-2.359, 7.821, 8.999], [-6.678, 8.025, 9.056], [2.359, 3.665, 11.062], [-0.052, 4.802, 11.128], [-2.273, 3.296, 11.157], [-4.646, 4.489, 11.122], [-4.31, 11.31, 11.191], [-2.457, 9.35, 11.352], [-8.322, 6.102, 13.674], [-2.836, 7.51, 13.669], [-0.104, 5.353, 13.715], [-5.333, 4.542, 13.702], [-2.328, 2.092, 13.781], [-6.251, 9.428, 13.85], [-4.579, 8.413, 15.878], [-1.962, 8.954, 15.836], [-7.228, 7.888, 15.84], [-1.228, 3.674, 15.829], [-3.84, 3.161, 15.856], [1.028, 6.852, 15.855], [-0.846, 1.037, 15.865], [-4.982, 11.045, 15.861], [1.391, 4.214, 15.875], [-1.598, 6.323, 15.866], [-6.844, 5.263, 15.87], [-4.208, 5.796, 15.893], [-3.452, 10.006, 17.689], [0.281, 2.627, 17.677], [-0.472, 7.92, 17.683], [-5.74, 6.85, 17.7], [-2.703, 4.729, 17.683], [2.522, 5.784, 17.69], [-6.096, 9.458, 17.713], [-5.337, 4.203, 17.677], [-0.105, 5.265, 17.678], [-8.364, 6.31, 17.678], [-2.343, 2.102, 17.733], [-3.087, 7.39, 17.722], [-4.218, 5.793, 19.646], [-1.97, 8.955, 19.651], [-4.596, 8.426, 19.665], [-7.223, 7.901, 19.647], [-6.846, 5.266, 19.662], [-4.972, 11.057, 19.645], [1.402, 4.212, 19.666], [-1.215, 3.685, 19.651], [-0.844, 1.046, 19.658], [1.028, 6.844, 19.65], [-1.59, 6.317, 19.665], [-3.844, 3.159, 19.661], [-5.717, 6.844, 21.601], [-3.472, 10.005, 21.599], [-6.094, 9.482, 21.605], [0.276, 2.626, 21.598], [-8.351, 6.312, 21.606], [2.532, 5.794, 21.597], [-0.089, 5.268, 21.609], [-2.724, 4.736, 21.601], [-2.349, 2.101, 21.607], [-0.462, 7.905, 21.597], [-3.099, 7.372, 21.602], [-5.341, 4.215, 21.608], [-4.22, 5.792, 23.539], [-1.97, 8.954, 23.545], [-4.596, 8.424, 23.557], [-7.225, 7.901, 23.539], [-6.847, 5.265, 23.559], [-4.97, 11.059, 23.546], [1.402, 4.21, 23.558], [-1.215, 3.683, 23.539], [-0.842, 1.049, 23.551], [1.031, 6.848, 23.544], [-1.594, 6.32, 23.554], [-3.843, 3.159, 23.566]]}}, {"contact_face": "(100)", "contact_strains_percent": [2.5, -0.1], "area_angstrom2": 85.4, "formula": "Cd39Pt48Se18Te21V40", "electron_barrier_eV": -0.43, "hole_barrier_eV": 1.52, "interface_energy_J_per_m2": 1.24, "k_mesh": [4, 2, 1], "largest_force_eV_per_angstrom": 0.051, "relaxation_settled": true, "thickest_mixed_layer_angstrom": 0.0, "contact_atoms": 88, "contact_atoms_over_3.6_angstrom_from_the_semiconductors": 60, "structure_from_the_learned_potential": {"lattice_angstrom": [[4.501, 6.324, 0.0], [-9.002, 6.324, 0.0], [2.273, -1.601, 44.15]], "species": ["Pt", "Pt", "Pt", "Pt", "Pt", "Pt", "Pt", "Pt", "V", "V", "V", "V", "V", "V", "V", "V", "Pt", "Pt", "Pt", "Pt", "Pt", "Pt", "Pt", "Pt", "Te", "Te", "Cd", "Cd", "Te", "Cd", "Se", "Cd", "Se", "Se", "Cd", "Cd", "Te", "Te", "Cd", "Te", "Cd", "Cd", "Se", "Cd", "Se", "Cd", "Se", "Cd", "Cd", "Te", "Cd", "Te", "Cd", "Te", "Se", "Cd", "Se", "Cd", "Se", "Cd", "Cd", "Te", "Cd", "Te", "Cd", "Te", "Se", "Cd", "Se", "Cd", "Se", "Cd", "Cd", "Te", "Cd", "Te", "Cd", "Te", "Se", "Cd", "Se", "Cd", "Se", "Cd", "Cd", "Cd", "Te", "Cd", "Te", "Te", "Cd", "Cd", "Se", "Se", "Cd", "Se", "Te", "Cd", "Cd", "Cd", "Te", "Te", "Pt", "Pt", "Pt", "Pt", "Pt", "Pt", "Pt", "Pt", "V", "V", "V", "V", "V", "V", "V", "V", "Pt", "Pt", "Pt", "Pt", "Pt", "Pt", "Pt", "Pt", "V", "V", "V", "V", "V", "V", "V", "V", "Pt", "Pt", "Pt", "Pt", "Pt", "Pt", "Pt", "Pt", "V", "V", "V", "V", "V", "V", "V", "V", "Pt", "Pt", "Pt", "Pt", "Pt", "Pt", "Pt", "Pt", "V", "V", "V", "V", "V", "V", "V", "V"], "cartesian_positions_angstrom": [[0.514, 5.507, -18.086], [-1.74, 2.337, -18.071], [-3.997, 3.908, -18.045], [2.762, 3.929, -18.05], [-1.729, 7.1, -18.041], [-6.244, 5.495, -18.038], [0.512, 0.766, -18.041], [-3.985, 8.669, -18.023], [-4.036, 11.065, -16.795], [-3.995, 6.283, -16.789], [0.491, 3.158, -16.785], [-1.723, 4.706, -16.791], [0.52, 7.868, -16.724], [2.78, 6.297, -16.704], [-1.729, 9.444, -16.701], [-6.223, 7.859, -16.7], [0.519, 5.484, -15.429], [-1.676, 2.412, -15.4], [2.759, 3.909, -15.375], [0.529, 0.779, -15.362], [-1.818, 6.952, -15.351], [-3.9, 3.994, -15.349], [-6.262, 5.438, -15.347], [-3.968, 8.68, -15.315], [-1.323, 9.108, -13.885], [2.318, 6.653, -13.865], [-4.042, 11.109, -13.795], [-1.482, 4.626, -13.749], [-6.596, 8.141, -13.722], [-4.08, 6.294, -13.697], [-0.09, 4.773, -11.358], [2.175, 3.358, -11.249], [-4.398, 5.082, -11.215], [-4.464, 10.986, -11.174], [-2.071, 9.834, -11.095], [-2.334, 3.495, -10.84], [-6.781, 7.967, -9.032], [-2.164, 7.992, -9.014], [-0.083, 6.118, -9.013], [2.204, 7.783, -9.016], [-4.449, 12.539, -8.97], [-4.471, 6.396, -8.883], [-4.471, 4.774, -6.768], [-2.22, 9.628, -6.705], [-4.501, 11.059, -6.75], [2.237, 3.274, -6.725], [-0.036, 4.71, -6.758], [-2.272, 3.217, -6.759], [-4.501, 6.213, -4.5], [-2.25, 7.905, -4.5], [-4.501, 12.537, -4.5], [-6.751, 7.905, -4.5], [0.0, 6.213, -4.5], [2.25, 7.905, -4.5], [-4.501, 4.744, -2.25], [-2.25, 9.598, -2.25], [-4.501, 11.068, -2.25], [2.25, 3.273, -2.25], [0.0, 4.744, -2.25], [-2.25, 3.273, -2.25], [-4.501, 6.213, 0.0], [-2.25, 7.905, 0.0], [-4.501, 12.537, 0.0], [-6.751, 7.905, 0.0], [0.0, 6.213, 0.0], [2.25, 7.905, 0.0], [-4.501, 4.744, 2.25], [-2.25, 9.598, 2.25], [-4.501, 11.068, 2.25], [2.25, 3.273, 2.25], [0.0, 4.744, 2.25], [-2.25, 3.273, 2.25], [-4.501, 6.213, 4.5], [-2.25, 7.905, 4.5], [-4.501, 12.537, 4.5], [-6.751, 7.905, 4.5], [0.0, 6.213, 4.5], [2.25, 7.905, 4.5], [-4.472, 4.775, 6.77], [-2.219, 9.626, 6.707], [-4.5, 11.057, 6.747], [2.239, 3.269, 6.73], [-0.034, 4.707, 6.755], [-2.273, 3.218, 6.76], [-4.477, 6.392, 8.892], [-4.449, 12.532, 8.97], [2.204, 7.774, 9.008], [-0.083, 6.112, 9.011], [-2.165, 7.984, 9.008], [-6.785, 7.964, 9.036], [-2.331, 3.498, 10.816], [-2.059, 9.828, 11.084], [-4.46, 10.967, 11.161], [-4.391, 5.077, 11.224], [2.169, 3.359, 11.254], [-0.096, 4.771, 11.358], [-6.591, 8.129, 13.711], [-4.084, 6.289, 13.724], [-1.479, 4.623, 13.754], [-4.042, 11.107, 13.78], [2.337, 6.638, 13.873], [-1.344, 9.112, 13.891], [-3.913, 8.689, 15.324], [-6.259, 5.385, 15.354], [-3.886, 3.971, 15.36], [-1.795, 6.935, 15.364], [-8.448, 7.084, 15.365], [-6.219, 10.205, 15.376], [-1.653, 2.402, 15.405], [0.538, 5.46, 15.435], [-6.19, 7.829, 16.69], [2.8, 6.276, 16.704], [-1.691, 9.413, 16.734], [0.548, 7.842, 16.734], [-3.98, 6.266, 16.788], [-1.708, 4.689, 16.796], [0.515, 3.137, 16.787], [-4.025, 11.052, 16.798], [-3.965, 8.646, 18.03], [0.535, 0.746, 18.042], [-6.222, 5.475, 18.046], [-1.71, 7.075, 18.058], [2.783, 3.907, 18.05], [-3.973, 3.891, 18.06], [-1.718, 2.317, 18.078], [0.534, 5.485, 18.094], [-3.975, 11.02, 19.416], [-6.214, 7.852, 19.388], [2.787, 6.273, 19.432], [0.534, 3.112, 19.423], [0.537, 7.85, 19.403], [-1.718, 4.692, 19.447], [-1.715, 9.43, 19.41], [-3.969, 6.272, 19.412], [-6.216, 5.483, 20.737], [-3.967, 8.643, 20.731], [0.54, 0.746, 20.733], [2.782, 3.895, 20.734], [-1.717, 2.319, 20.754], [0.538, 5.488, 20.761], [-3.971, 3.897, 20.75], [-1.715, 7.068, 20.751], [-3.962, 11.013, 22.072], [-6.215, 7.852, 22.07], [2.789, 6.27, 22.073], [0.531, 3.113, 22.083], [0.529, 7.856, 22.089], [-1.719, 4.692, 22.085], [-1.721, 9.437, 22.078], [-3.964, 6.27, 22.077], [-6.212, 5.488, 23.416], [-3.968, 8.64, 23.41], [0.535, 0.738, 23.403], [2.79, 3.906, 23.398], [-1.721, 2.316, 23.42], [0.537, 5.489, 23.424], [-3.968, 3.902, 23.424], [-1.717, 7.065, 23.429], [-3.963, 11.016, 24.719], [-6.216, 7.855, 24.727], [2.79, 6.27, 24.755], [0.534, 3.112, 24.714], [0.535, 7.851, 24.748], [-1.718, 4.691, 24.748], [-1.725, 9.44, 24.74], [-3.965, 6.273, 24.761]]}, "structure_relaxed_in_r2scan": {"lattice_angstrom": [[4.501, 6.324, 0.0], [-9.002, 6.324, 0.0], [2.279, -1.601, 44.155]], "species": ["Pt", "Pt", "Pt", "Pt", "Pt", "Pt", "Pt", "Pt", "V", "V", "V", "V", "V", "V", "V", "V", "Pt", "Pt", "Pt", "Pt", "Pt", "Pt", "Pt", "Pt", "Te", "Te", "Cd", "Cd", "Te", "Cd", "Se", "Cd", "Se", "Se", "Cd", "Cd", "Te", "Te", "Cd", "Te", "Cd", "Cd", "Se", "Cd", "Se", "Cd", "Se", "Cd", "Cd", "Te", "Cd", "Te", "Cd", "Te", "Se", "Cd", "Se", "Cd", "Se", "Cd", "Cd", "Te", "Cd", "Te", "Cd", "Te", "Se", "Cd", "Se", "Cd", "Se", "Cd", "Cd", "Te", "Cd", "Te", "Cd", "Te", "Se", "Cd", "Se", "Cd", "Se", "Cd", "Cd", "Cd", "Te", "Cd", "Te", "Te", "Cd", "Cd", "Se", "Se", "Cd", "Se", "Te", "Cd", "Cd", "Cd", "Te", "Te", "Pt", "Pt", "Pt", "Pt", "Pt", "Pt", "Pt", "Pt", "V", "V", "V", "V", "V", "V", "V", "V", "Pt", "Pt", "Pt", "Pt", "Pt", "Pt", "Pt", "Pt", "V", "V", "V", "V", "V", "V", "V", "V", "Pt", "Pt", "Pt", "Pt", "Pt", "Pt", "Pt", "Pt", "V", "V", "V", "V", "V", "V", "V", "V", "Pt", "Pt", "Pt", "Pt", "Pt", "Pt", "Pt", "Pt", "V", "V", "V", "V", "V", "V", "V", "V"], "cartesian_positions_angstrom": [[0.494, 5.504, -18.103], [-1.755, 2.341, -18.088], [-3.998, 3.916, -18.053], [2.75, 3.938, -18.077], [-1.739, 7.092, -18.054], [-6.25, 5.5, -18.067], [0.492, 0.76, -18.068], [-3.996, 8.665, -18.057], [-4.011, 11.034, -16.81], [-4.031, 6.301, -16.79], [0.472, 3.167, -16.76], [-1.725, 4.696, -16.752], [0.487, 7.879, -16.714], [2.778, 6.297, -16.735], [-1.765, 9.467, -16.737], [-6.238, 7.861, -16.709], [0.506, 5.513, -15.447], [-1.713, 2.392, -15.413], [2.748, 3.951, -15.397], [0.502, 0.793, -15.386], [-1.842, 6.953, -15.348], [-3.935, 3.968, -15.352], [-6.287, 5.435, -15.344], [-3.982, 8.696, -15.326], [-1.416, 9.138, -13.884], [2.345, 6.604, -13.865], [-4.073, 11.142, -13.788], [-1.472, 4.602, -13.794], [-6.581, 8.147, -13.755], [-4.071, 6.263, -13.709], [-0.056, 4.765, -11.299], [2.184, 3.325, -11.291], [-4.379, 5.067, -11.149], [-4.439, 10.935, -11.13], [-2.028, 9.812, -11.098], [-2.307, 3.469, -10.941], [-6.768, 7.954, -9.021], [-2.144, 7.971, -8.997], [-0.05, 6.098, -8.997], [2.223, 7.796, -9.037], [-4.444, 12.523, -8.991], [-4.459, 6.381, -8.851], [-4.461, 4.759, -6.731], [-2.223, 9.633, -6.728], [-4.496, 11.066, -6.736], [2.247, 3.28, -6.747], [-0.024, 4.708, -6.721], [-2.258, 3.213, -6.791], [-4.501, 6.213, -4.5], [-2.25, 7.905, -4.5], [-4.501, 12.537, -4.5], [-6.751, 7.905, -4.5], [0.0, 6.213, -4.5], [2.25, 7.905, -4.5], [-4.501, 4.744, -2.25], [-2.25, 9.598, -2.25], [-4.501, 11.068, -2.25], [2.25, 3.273, -2.25], [0.0, 4.744, -2.25], [-2.25, 3.273, -2.25], [-4.501, 6.213, 0.0], [-2.25, 7.905, 0.0], [-4.501, 12.537, 0.0], [-6.751, 7.905, 0.0], [0.0, 6.213, 0.0], [2.25, 7.905, 0.0], [-4.501, 4.744, 2.25], [-2.25, 9.598, 2.25], [-4.501, 11.068, 2.25], [2.25, 3.273, 2.25], [0.0, 4.744, 2.25], [-2.25, 3.273, 2.25], [-4.501, 6.213, 4.5], [-2.25, 7.905, 4.5], [-4.501, 12.537, 4.5], [-6.751, 7.905, 4.5], [0.0, 6.213, 4.5], [2.25, 7.905, 4.5], [-4.458, 4.759, 6.733], [-2.22, 9.632, 6.73], [-4.493, 11.064, 6.736], [2.25, 3.278, 6.748], [-0.021, 4.706, 6.721], [-2.255, 3.212, 6.791], [-4.455, 6.379, 8.855], [-4.436, 12.518, 8.994], [2.231, 7.791, 9.034], [-0.044, 6.096, 8.996], [-2.139, 7.968, 8.998], [-6.762, 7.953, 9.022], [-2.298, 3.469, 10.932], [-2.016, 9.805, 11.103], [-4.427, 10.928, 11.13], [-4.369, 5.063, 11.153], [2.191, 3.324, 11.294], [-0.049, 4.764, 11.299], [-6.558, 8.134, 13.746], [-4.051, 6.248, 13.717], [-1.45, 4.586, 13.8], [-4.062, 11.136, 13.788], [2.358, 6.594, 13.865], [-1.397, 9.126, 13.889], [-3.953, 8.683, 15.327], [-6.268, 5.405, 15.344], [-3.911, 3.949, 15.36], [-1.816, 6.94, 15.358], [-8.467, 7.107, 15.386], [-6.233, 10.252, 15.395], [-1.688, 2.374, 15.418], [0.529, 5.496, 15.453], [-6.208, 7.839, 16.708], [2.807, 6.277, 16.734], [-1.733, 9.443, 16.746], [0.511, 7.862, 16.718], [-4.008, 6.284, 16.788], [-1.701, 4.678, 16.755], [0.495, 3.151, 16.766], [-3.991, 11.02, 16.812], [-3.972, 8.646, 18.056], [0.516, 0.742, 18.066], [-6.225, 5.483, 18.067], [-1.716, 7.072, 18.067], [2.776, 3.922, 18.071], [-3.972, 3.899, 18.063], [-1.73, 2.325, 18.094], [0.518, 5.487, 18.11], [-3.981, 11.024, 19.375], [-6.221, 7.859, 19.336], [2.783, 6.275, 19.404], [0.521, 3.116, 19.38], [0.53, 7.853, 19.374], [-1.727, 4.699, 19.407], [-1.731, 9.443, 19.36], [-3.968, 6.271, 19.367], [-6.224, 5.484, 20.741], [-3.97, 8.648, 20.734], [0.534, 0.749, 20.736], [2.774, 3.896, 20.735], [-1.724, 2.324, 20.754], [0.528, 5.487, 20.76], [-3.975, 3.902, 20.737], [-1.722, 7.067, 20.741], [-3.967, 11.016, 22.082], [-6.215, 7.852, 22.076], [2.784, 6.273, 22.076], [0.529, 3.113, 22.085], [0.525, 7.859, 22.081], [-1.728, 4.698, 22.082], [-1.725, 9.439, 22.072], [-3.972, 6.275, 22.076], [-6.217, 5.489, 23.415], [-3.973, 8.642, 23.41], [0.528, 0.74, 23.408], [2.781, 3.906, 23.402], [-1.722, 2.321, 23.429], [0.53, 5.484, 23.43], [-3.973, 3.902, 23.414], [-1.719, 7.067, 23.42], [-3.965, 11.017, 24.751], [-6.228, 7.858, 24.769], [2.782, 6.271, 24.792], [0.529, 3.114, 24.76], [0.522, 7.861, 24.802], [-1.716, 4.689, 24.8], [-1.728, 9.442, 24.777], [-3.972, 6.279, 24.814]]}}, {"contact_face": "(001)", "contact_strains_percent": [2.5, -3.6], "area_angstrom2": 85.4, "formula": "Cd39Pt48Se18Te21V36", "electron_barrier_eV": -0.14, "hole_barrier_eV": 1.24, "interface_energy_J_per_m2": 1.1, "k_mesh": [4, 2, 1], "largest_force_eV_per_angstrom": 0.044, "relaxation_settled": true, "thickest_mixed_layer_angstrom": 0.0, "contact_atoms": 84, "contact_atoms_over_3.6_angstrom_from_the_semiconductors": 60, "structure_from_the_learned_potential": {"lattice_angstrom": [[4.501, 6.324, 0.0], [-9.002, 6.324, 0.0], [4.459, -3.175, 43.073]], "species": ["V", "V", "V", "V", "V", "V", "V", "V", "V", "V", "V", "V", "Pt", "Pt", "Pt", "Pt", "Pt", "Pt", "Pt", "Pt", "Pt", "Pt", "Pt", "Pt", "Cd", "Cd", "Te", "Cd", "Te", "Te", "Cd", "Cd", "Se", "Se", "Se", "Cd", "Te", "Te", "Cd", "Te", "Cd", "Cd", "Se", "Cd", "Se", "Cd", "Se", "Cd", "Cd", "Te", "Cd", "Te", "Cd", "Te", "Se", "Cd", "Se", "Cd", "Se", "Cd", "Cd", "Te", "Cd", "Te", "Cd", "Te", "Se", "Cd", "Se", "Cd", "Se", "Cd", "Cd", "Te", "Cd", "Te", "Cd", "Te", "Se", "Cd", "Se", "Cd", "Se", "Cd", "Cd", "Cd", "Te", "Cd", "Te", "Te", "Cd", "Se", "Se", "Cd", "Se", "Cd", "Te", "Te", "Cd", "Te", "Cd", "Cd", "Pt", "Pt", "Pt", "Pt", "Pt", "Pt", "Pt", "Pt", "Pt", "Pt", "Pt", "Pt", "V", "V", "V", "V", "V", "V", "V", "V", "V", "V", "V", "V", "Pt", "Pt", "Pt", "Pt", "Pt", "Pt", "Pt", "Pt", "Pt", "Pt", "Pt", "Pt", "V", "V", "V", "V", "V", "V", "V", "V", "V", "V", "V", "V", "Pt", "Pt", "Pt", "Pt", "Pt", "Pt", "Pt", "Pt", "Pt", "Pt", "Pt", "Pt"], "cartesian_positions_angstrom": [[-2.859, 4.901, -17.674], [0.168, 9.092, -17.661], [-3.571, 8.56, -17.644], [-2.107, 10.702, -17.638], [-5.087, 6.511, -17.638], [-1.312, 7.026, -17.639], [0.909, 5.404, -17.633], [-0.558, 3.284, -17.627], [-4.351, 12.3, -17.616], [2.433, 7.526, -17.621], [-5.872, 10.155, -17.613], [-7.356, 8.052, -17.61], [-4.711, 4.624, -15.904], [-0.965, 5.142, -15.895], [-3.973, 10.428, -15.862], [-2.482, 3.08, -15.813], [2.79, 5.65, -15.8], [-3.193, 6.724, -15.796], [0.54, 7.268, -15.773], [-1.715, 8.868, -15.774], [-5.45, 8.326, -15.767], [-6.934, 6.178, -15.765], [-0.239, 1.465, -15.717], [1.267, 3.579, -15.696], [-4.362, 12.092, -13.613], [0.516, 5.501, -13.577], [-2.184, 1.656, -13.56], [-4.763, 6.168, -13.548], [-7.001, 8.265, -13.547], [-1.997, 7.589, -13.447], [-2.274, 9.53, -11.373], [-2.291, 3.426, -11.294], [-4.592, 4.786, -11.289], [-4.451, 11.085, -11.198], [0.046, 4.725, -11.127], [2.315, 3.334, -11.041], [-2.246, 1.646, -9.082], [-2.272, 7.914, -9.049], [-4.47, 6.162, -8.967], [-6.703, 7.872, -8.936], [-4.503, 12.608, -8.951], [0.011, 6.3, -8.93], [-4.5, 4.707, -6.74], [-2.264, 9.569, -6.761], [-4.502, 11.077, -6.758], [2.252, 3.295, -6.714], [0.0, 4.751, -6.752], [-2.238, 3.247, -6.754], [-4.501, 6.213, -4.5], [-2.25, 7.905, -4.5], [-4.501, 12.537, -4.5], [-6.751, 7.905, -4.5], [0.0, 6.213, -4.5], [2.25, 7.905, -4.5], [-4.501, 4.744, -2.25], [-2.25, 9.598, -2.25], [-4.501, 11.068, -2.25], [2.25, 3.273, -2.25], [0.0, 4.744, -2.25], [-2.25, 3.273, -2.25], [-4.501, 6.213, 0.0], [-2.25, 7.905, 0.0], [-4.501, 12.537, 0.0], [-6.751, 7.905, 0.0], [0.0, 6.213, 0.0], [2.25, 7.905, 0.0], [-4.501, 4.744, 2.25], [-2.25, 9.598, 2.25], [-4.501, 11.068, 2.25], [2.25, 3.273, 2.25], [0.0, 4.744, 2.25], [-2.25, 3.273, 2.25], [-4.501, 6.213, 4.5], [-2.25, 7.905, 4.5], [-4.501, 12.537, 4.5], [-6.751, 7.905, 4.5], [0.0, 6.213, 4.5], [2.25, 7.905, 4.5], [-4.505, 4.705, 6.738], [-2.269, 9.566, 6.766], [-4.506, 11.076, 6.757], [2.248, 3.294, 6.717], [-0.004, 4.75, 6.749], [-2.241, 3.246, 6.758], [-0.001, 6.302, 8.926], [-4.515, 12.608, 8.95], [-6.713, 7.868, 8.935], [-4.479, 6.161, 8.964], [-2.282, 7.915, 9.054], [-2.257, 1.648, 9.085], [2.31, 3.336, 11.034], [0.038, 4.72, 11.117], [-4.458, 11.083, 11.197], [-2.303, 3.436, 11.296], [-4.607, 4.784, 11.286], [-2.285, 9.526, 11.387], [-2.014, 7.565, 13.441], [-7.021, 8.259, 13.537], [-4.791, 6.171, 13.544], [-2.206, 1.644, 13.546], [0.504, 5.484, 13.573], [-4.385, 12.09, 13.614], [1.228, 3.567, 15.69], [-0.278, 1.454, 15.715], [0.499, 7.259, 15.762], [-1.755, 8.859, 15.765], [-6.973, 6.167, 15.769], [-5.487, 8.314, 15.768], [-3.231, 6.713, 15.791], [2.749, 5.641, 15.794], [-2.523, 3.07, 15.8], [-4.013, 10.419, 15.861], [-1.003, 5.13, 15.884], [-4.751, 4.615, 15.896], [-5.916, 10.148, 17.608], [-7.397, 8.042, 17.608], [2.386, 7.518, 17.615], [-4.391, 12.288, 17.612], [-0.602, 3.278, 17.621], [0.864, 5.397, 17.627], [-1.346, 7.011, 17.634], [-5.119, 6.496, 17.635], [-2.142, 10.686, 17.636], [-3.605, 8.547, 17.64], [0.128, 9.082, 17.656], [-2.896, 4.886, 17.668], [-5.504, 8.309, 19.578], [-3.251, 6.73, 19.594], [-1.0, 5.143, 19.583], [1.25, 3.56, 19.578], [-7.008, 6.204, 19.574], [-4.754, 4.62, 19.586], [-2.497, 3.033, 19.592], [-0.253, 1.455, 19.577], [-4.005, 10.416, 19.568], [-1.75, 8.835, 19.596], [0.501, 7.252, 19.586], [2.748, 5.671, 19.569], [-5.132, 6.462, 21.53], [-2.879, 4.879, 21.538], [-0.631, 3.299, 21.536], [-7.38, 8.041, 21.529], [-2.134, 10.677, 21.532], [0.121, 9.095, 21.539], [2.367, 7.515, 21.535], [-4.38, 12.258, 21.528], [-3.632, 8.572, 21.533], [-1.378, 6.988, 21.537], [0.868, 5.41, 21.534], [-5.879, 10.15, 21.53], [-5.503, 8.306, 23.488], [-3.253, 6.722, 23.491], [-1.005, 5.147, 23.491], [1.247, 3.568, 23.476], [-7.0, 6.196, 23.477], [-4.755, 4.617, 23.491], [-2.509, 3.042, 23.495], [-0.256, 1.458, 23.484], [-4.001, 10.414, 23.484], [-1.755, 8.833, 23.5], [0.494, 7.254, 23.5], [2.749, 5.674, 23.474]]}, "structure_relaxed_in_r2scan": {"lattice_angstrom": [[4.501, 6.324, 0.0], [-9.002, 6.324, 0.0], [4.474, -3.17, 43.056]], "species": ["V", "V", "V", "V", "V", "V", "V", "V", "V", "V", "V", "V", "Pt", "Pt", "Pt", "Pt", "Pt", "Pt", "Pt", "Pt", "Pt", "Pt", "Pt", "Pt", "Cd", "Cd", "Te", "Cd", "Te", "Te", "Cd", "Cd", "Se", "Se", "Se", "Cd", "Te", "Te", "Cd", "Te", "Cd", "Cd", "Se", "Cd", "Se", "Cd", "Se", "Cd", "Cd", "Te", "Cd", "Te", "Cd", "Te", "Se", "Cd", "Se", "Cd", "Se", "Cd", "Cd", "Te", "Cd", "Te", "Cd", "Te", "Se", "Cd", "Se", "Cd", "Se", "Cd", "Cd", "Te", "Cd", "Te", "Cd", "Te", "Se", "Cd", "Se", "Cd", "Se", "Cd", "Cd", "Cd", "Te", "Cd", "Te", "Te", "Cd", "Se", "Se", "Cd", "Se", "Cd", "Te", "Te", "Cd", "Te", "Cd", "Cd", "Pt", "Pt", "Pt", "Pt", "Pt", "Pt", "Pt", "Pt", "Pt", "Pt", "Pt", "Pt", "V", "V", "V", "V", "V", "V", "V", "V", "V", "V", "V", "V", "Pt", "Pt", "Pt", "Pt", "Pt", "Pt", "Pt", "Pt", "Pt", "Pt", "Pt", "Pt", "V", "V", "V", "V", "V", "V", "V", "V", "V", "V", "V", "V", "Pt", "Pt", "Pt", "Pt", "Pt", "Pt", "Pt", "Pt", "Pt", "Pt", "Pt", "Pt"], "cartesian_positions_angstrom": [[-2.884, 4.904, -17.639], [0.145, 9.097, -17.668], [-3.594, 8.549, -17.641], [-2.123, 10.716, -17.606], [-5.102, 6.479, -17.627], [-1.319, 6.998, -17.637], [0.897, 5.394, -17.613], [-0.597, 3.314, -17.644], [-4.349, 12.261, -17.62], [2.415, 7.515, -17.647], [-5.9, 10.181, -17.626], [-7.383, 8.041, -17.619], [-4.724, 4.609, -15.832], [-0.986, 5.146, -15.835], [-3.98, 10.42, -15.82], [-2.487, 3.066, -15.877], [2.781, 5.656, -15.801], [-3.227, 6.73, -15.791], [0.523, 7.272, -15.822], [-1.726, 8.857, -15.868], [-5.476, 8.338, -15.878], [-6.955, 6.189, -15.712], [-0.258, 1.474, -15.835], [1.254, 3.571, -15.72], [-4.366, 12.112, -13.622], [0.644, 5.452, -13.605], [-2.167, 1.674, -13.577], [-4.755, 6.171, -13.537], [-6.969, 8.302, -13.573], [-1.959, 7.6, -13.48], [-2.292, 9.518, -11.391], [-2.273, 3.433, -11.319], [-4.591, 4.774, -11.262], [-4.452, 11.086, -11.176], [0.07, 4.73, -11.115], [2.328, 3.308, -11.038], [-2.233, 1.656, -9.077], [-2.262, 7.908, -9.041], [-4.46, 6.15, -8.962], [-6.702, 7.854, -8.915], [-4.51, 12.589, -8.949], [0.028, 6.294, -8.936], [-4.496, 4.705, -6.722], [-2.262, 9.577, -6.772], [-4.499, 11.073, -6.741], [2.251, 3.3, -6.724], [0.005, 4.756, -6.741], [-2.231, 3.257, -6.763], [-4.501, 6.213, -4.5], [-2.25, 7.905, -4.5], [-4.501, 12.537, -4.5], [-6.751, 7.905, -4.5], [0.0, 6.213, -4.5], [2.25, 7.905, -4.5], [-4.501, 4.744, -2.25], [-2.25, 9.598, -2.25], [-4.501, 11.068, -2.25], [2.25, 3.273, -2.25], [0.0, 4.744, -2.25], [-2.25, 3.273, -2.25], [-4.501, 6.213, 0.0], [-2.25, 7.905, 0.0], [-4.501, 12.537, 0.0], [-6.751, 7.905, 0.0], [0.0, 6.213, 0.0], [2.25, 7.905, 0.0], [-4.501, 4.744, 2.25], [-2.25, 9.598, 2.25], [-4.501, 11.068, 2.25], [2.25, 3.273, 2.25], [0.0, 4.744, 2.25], [-2.25, 3.273, 2.25], [-4.501, 6.213, 4.5], [-2.25, 7.905, 4.5], [-4.501, 12.537, 4.5], [-6.751, 7.905, 4.5], [0.0, 6.213, 4.5], [2.25, 7.905, 4.5], [-4.5, 4.703, 6.721], [-2.266, 9.575, 6.773], [-4.504, 11.072, 6.741], [2.247, 3.299, 6.724], [0.001, 4.754, 6.74], [-2.235, 3.255, 6.764], [0.02, 6.293, 8.935], [-4.518, 12.586, 8.951], [-6.71, 7.852, 8.915], [-4.469, 6.147, 8.962], [-2.271, 7.905, 9.042], [-2.241, 1.653, 9.077], [2.318, 3.306, 11.039], [0.059, 4.727, 11.113], [-4.461, 11.082, 11.178], [-2.284, 3.431, 11.319], [-4.604, 4.77, 11.261], [-2.302, 9.511, 11.394], [-1.98, 7.589, 13.482], [-6.99, 8.297, 13.571], [-4.781, 6.164, 13.536], [-2.189, 1.668, 13.574], [0.624, 5.444, 13.604], [-4.39, 12.11, 13.623], [1.226, 3.563, 15.72], [-0.286, 1.466, 15.836], [0.494, 7.264, 15.819], [-1.754, 8.85, 15.869], [-6.983, 6.182, 15.716], [-5.504, 8.33, 15.882], [-3.254, 6.722, 15.791], [2.752, 5.649, 15.801], [-2.516, 3.059, 15.873], [-4.009, 10.413, 15.82], [-1.014, 5.138, 15.832], [-4.752, 4.602, 15.832], [-5.93, 10.175, 17.626], [-7.414, 8.034, 17.619], [2.385, 7.508, 17.646], [-4.377, 12.254, 17.619], [-0.628, 3.308, 17.643], [0.868, 5.388, 17.612], [-1.344, 6.989, 17.637], [-5.127, 6.469, 17.627], [-2.15, 10.708, 17.606], [-3.62, 8.54, 17.641], [0.119, 9.089, 17.668], [-2.911, 4.895, 17.638], [-5.514, 8.307, 19.585], [-3.26, 6.73, 19.585], [-1.008, 5.147, 19.591], [1.236, 3.566, 19.584], [-7.011, 6.198, 19.579], [-4.763, 4.622, 19.594], [-2.508, 3.039, 19.603], [-0.259, 1.454, 19.579], [-4.013, 10.416, 19.57], [-1.757, 8.835, 19.597], [0.495, 7.252, 19.588], [2.743, 5.668, 19.591], [-5.135, 6.464, 21.524], [-2.883, 4.884, 21.534], [-0.633, 3.301, 21.532], [-7.384, 8.046, 21.522], [-2.138, 10.686, 21.526], [0.118, 9.093, 21.531], [2.363, 7.523, 21.53], [-4.382, 12.255, 21.525], [-3.64, 8.571, 21.524], [-1.383, 6.992, 21.53], [0.861, 5.408, 21.532], [-5.884, 10.154, 21.525], [-5.508, 8.309, 23.466], [-3.264, 6.728, 23.47], [-1.012, 5.144, 23.471], [1.241, 3.568, 23.471], [-7.008, 6.201, 23.454], [-4.759, 4.616, 23.477], [-2.509, 3.035, 23.476], [-0.262, 1.46, 23.463], [-4.005, 10.415, 23.469], [-1.757, 8.83, 23.465], [0.488, 7.254, 23.484], [2.745, 5.672, 23.459]]}}, {"contact_face": "(110)", "contact_strains_percent": [-0.1, -3.5], "area_angstrom2": 85.4, "formula": "Cd39Pt42Se20Te21V40", "electron_barrier_eV": -0.37, "hole_barrier_eV": 1.47, "interface_energy_J_per_m2": 1.48, "rough_electron_barriers_at_the_semiconductors_upper_and_lower_faces_from_the_field_in_its_middle_eV": [-0.23, -0.52], "k_mesh": [4, 2, 1], "largest_force_eV_per_angstrom": 0.043, "relaxation_settled": true, "thickest_mixed_layer_angstrom": 0.0, "contact_atoms": 82, "contact_atoms_over_3.6_angstrom_from_the_semiconductors": 60, "structure_from_the_learned_potential": {"lattice_angstrom": [[4.501, 6.324, 0.0], [-9.002, 6.324, 0.0], [-5.537, -0.284, 43.122]], "species": ["V", "V", "V", "Pt", "Pt", "V", "V", "Pt", "Pt", "Pt", "Pt", "V", "V", "V", "V", "Pt", "Pt", "V", "V", "Pt", "Pt", "Pt", "Pt", "Cd", "Te", "Se", "Te", "Te", "Cd", "Cd", "Se", "Cd", "Cd", "Se", "Se", "Cd", "Te", "Te", "Cd", "Te", "Cd", "Cd", "Se", "Cd", "Se", "Cd", "Se", "Cd", "Cd", "Te", "Cd", "Te", "Cd", "Te", "Se", "Cd", "Se", "Cd", "Se", "Cd", "Cd", "Te", "Cd", "Te", "Cd", "Te", "Se", "Cd", "Se", "Cd", "Se", "Cd", "Cd", "Te", "Cd", "Te", "Cd", "Te", "Se", "Cd", "Se", "Cd", "Se", "Cd", "Cd", "Cd", "Cd", "Te", "Te", "Te", "Cd", "Se", "Se", "Cd", "Se", "Cd", "Te", "Cd", "Cd", "Te", "Se", "Te", "Cd", "Pt", "Pt", "V", "Pt", "Pt", "Pt", "Pt", "V", "V", "V", "V", "V", "V", "Pt", "Pt", "Pt", "V", "Pt", "Pt", "Pt", "V", "V", "V", "V", "V", "V", "V", "V", "V", "Pt", "Pt", "Pt", "Pt", "Pt", "Pt", "V", "V", "V", "V", "V", "V", "Pt", "Pt", "Pt", "Pt", "Pt", "Pt", "V", "V", "V", "V", "V", "V", "Pt", "Pt", "Pt", "Pt", "Pt", "Pt"], "cartesian_positions_angstrom": [[-5.664, 5.943, -17.789], [2.59, 4.887, -17.811], [-0.397, 6.994, -17.804], [0.019, 4.399, -17.789], [2.211, 7.518, -17.71], [-2.602, 3.815, -17.717], [0.319, 1.755, -17.71], [-3.025, 6.51, -17.643], [-0.772, 9.582, -17.619], [-3.832, 11.728, -17.618], [-6.012, 8.581, -17.612], [-3.404, 9.119, -17.617], [-3.849, 4.704, -15.976], [-1.099, 2.782, -15.973], [-7.516, 7.205, -15.912], [-1.293, 5.475, -15.808], [1.494, 3.602, -15.753], [-4.647, 9.968, -15.722], [-2.154, 8.218, -15.736], [-6.525, 4.749, -15.664], [3.472, 6.237, -15.663], [0.614, 8.385, -15.644], [-4.816, 7.156, -15.603], [0.834, 5.694, -14.167], [-2.882, 6.22, -13.873], [-3.015, 9.556, -13.832], [-6.43, 8.508, -13.792], [-1.996, 1.718, -13.674], [-4.763, 3.676, -13.583], [-8.441, 5.939, -13.492], [0.08, 4.963, -11.482], [2.271, 3.532, -11.179], [-2.051, 3.4, -11.19], [-4.571, 4.451, -11.075], [-4.508, 11.347, -11.078], [-2.498, 9.663, -10.929], [-6.694, 8.012, -9.073], [-2.225, 1.668, -9.003], [0.103, 6.21, -9.09], [-2.286, 7.726, -9.008], [-4.595, 6.151, -8.935], [0.039, 0.079, -8.767], [-4.549, 4.693, -6.729], [-2.265, 9.509, -6.776], [-4.472, 11.052, -6.734], [2.251, 3.287, -6.719], [0.019, 4.779, -6.807], [-2.238, 3.311, -6.703], [-4.501, 6.213, -4.5], [-2.25, 7.905, -4.5], [-4.501, 12.537, -4.5], [-6.751, 7.905, -4.5], [0.0, 6.213, -4.5], [2.25, 7.905, -4.5], [-4.501, 4.744, -2.25], [-2.25, 9.598, -2.25], [-4.501, 11.068, -2.25], [2.25, 3.273, -2.25], [0.0, 4.744, -2.25], [-2.25, 3.273, -2.25], [-4.501, 6.213, 0.0], [-2.25, 7.905, 0.0], [-4.501, 12.537, 0.0], [-6.751, 7.905, 0.0], [0.0, 6.213, 0.0], [2.25, 7.905, 0.0], [-4.501, 4.744, 2.25], [-2.25, 9.598, 2.25], [-4.501, 11.068, 2.25], [2.25, 3.273, 2.25], [0.0, 4.744, 2.25], [-2.25, 3.273, 2.25], [-4.501, 6.213, 4.5], [-2.25, 7.905, 4.5], [-4.501, 12.537, 4.5], [-6.751, 7.905, 4.5], [0.0, 6.213, 4.5], [2.25, 7.905, 4.5], [-4.495, 4.734, 6.767], [-2.229, 9.569, 6.758], [-4.463, 11.074, 6.739], [2.28, 3.303, 6.698], [-0.012, 4.698, 6.719], [-2.268, 3.225, 6.77], [-8.931, 6.325, 8.883], [-0.019, 6.199, 8.904], [-4.487, 6.196, 8.996], [-6.674, 7.965, 8.982], [-2.239, 7.881, 9.04], [2.233, 7.862, 9.053], [2.348, 3.51, 11.024], [-4.283, 11.101, 11.074], [-0.089, 4.598, 11.08], [-2.053, 9.495, 11.3], [-4.544, 4.882, 11.307], [-2.409, 3.197, 11.314], [0.446, 8.304, 13.395], [-3.762, 11.99, 13.482], [-0.261, 5.292, 13.583], [-2.996, 7.628, 13.698], [-0.531, 1.943, 13.842], [-6.264, 9.41, 13.893], [-4.796, 5.357, 14.057], [-1.998, 5.95, 15.621], [-4.911, 7.98, 15.654], [-7.796, 7.928, 15.655], [1.369, 4.448, 15.675], [-3.989, 3.325, 15.71], [-6.895, 5.255, 15.728], [3.162, 6.809, 15.714], [-1.218, 3.343, 15.761], [0.536, 6.976, 15.799], [-2.158, 8.857, 15.898], [-4.884, 10.745, 15.887], [0.062, 2.493, 17.584], [-0.713, 7.799, 17.627], [-6.296, 9.311, 17.6], [-0.343, 5.15, 17.597], [-2.572, 1.999, 17.616], [-3.657, 9.852, 17.657], [-8.541, 6.2, 17.656], [-3.309, 7.233, 17.671], [-5.533, 4.123, 17.733], [-5.943, 6.708, 17.783], [-2.946, 4.621, 17.782], [2.313, 5.643, 17.82], [-7.437, 7.764, 19.628], [-5.19, 10.922, 19.624], [-1.441, 3.557, 19.619], [0.812, 6.708, 19.619], [-4.428, 5.66, 19.675], [-2.182, 8.824, 19.578], [-7.075, 5.138, 19.638], [-4.821, 8.295, 19.615], [-1.065, 0.926, 19.59], [1.175, 4.061, 19.573], [-4.047, 3.012, 19.628], [-1.796, 6.192, 19.611], [0.06, 2.499, 21.548], [2.311, 5.657, 21.55], [-2.944, 4.613, 21.54], [-0.656, 7.744, 21.544], [-5.929, 6.708, 21.546], [-3.725, 9.899, 21.545], [-8.581, 6.21, 21.553], [-6.338, 9.353, 21.551], [-2.537, 1.962, 21.548], [-0.299, 5.116, 21.551], [-5.578, 4.049, 21.556], [-3.288, 7.273, 21.548], [-1.445, 3.552, 23.469], [0.818, 6.701, 23.483], [-4.436, 5.662, 23.414], [-2.188, 8.827, 23.497], [-7.436, 7.766, 23.469], [-5.204, 10.934, 23.488], [-1.062, 0.93, 23.515], [1.181, 4.07, 23.537], [-4.029, 3.001, 23.471], [-1.803, 6.179, 23.481], [-7.084, 5.151, 23.473], [-4.824, 8.303, 23.479]]}, "structure_relaxed_in_r2scan": {"lattice_angstrom": [[4.501, 6.324, 0.0], [-9.002, 6.324, 0.0], [-5.546, -0.289, 43.129]], "species": ["V", "V", "V", "Pt", "Pt", "V", "V", "Pt", "Pt", "Pt", "Pt", "V", "V", "V", "V", "Pt", "Pt", "V", "V", "Pt", "Pt", "Pt", "Pt", "Cd", "Te", "Se", "Te", "Te", "Cd", "Cd", "Se", "Cd", "Cd", "Se", "Se", "Cd", "Te", "Te", "Cd", "Te", "Cd", "Cd", "Se", "Cd", "Se", "Cd", "Se", "Cd", "Cd", "Te", "Cd", "Te", "Cd", "Te", "Se", "Cd", "Se", "Cd", "Se", "Cd", "Cd", "Te", "Cd", "Te", "Cd", "Te", "Se", "Cd", "Se", "Cd", "Se", "Cd", "Cd", "Te", "Cd", "Te", "Cd", "Te", "Se", "Cd", "Se", "Cd", "Se", "Cd", "Cd", "Cd", "Cd", "Te", "Te", "Te", "Cd", "Se", "Se", "Cd", "Se", "Cd", "Te", "Cd", "Cd", "Te", "Se", "Te", "Cd", "Pt", "Pt", "V", "Pt", "Pt", "Pt", "Pt", "V", "V", "V", "V", "V", "V", "Pt", "Pt", "Pt", "V", "Pt", "Pt", "Pt", "V", "V", "V", "V", "V", "V", "V", "V", "V", "Pt", "Pt", "Pt", "Pt", "Pt", "Pt", "V", "V", "V", "V", "V", "V", "Pt", "Pt", "Pt", "Pt", "Pt", "Pt", "V", "V", "V", "V", "V", "V", "Pt", "Pt", "Pt", "Pt", "Pt", "Pt"], "cartesian_positions_angstrom": [[-5.678, 5.934, -17.815], [2.633, 4.874, -17.752], [-0.421, 7.033, -17.765], [0.019, 4.418, -17.775], [2.194, 7.508, -17.725], [-2.592, 3.808, -17.699], [0.298, 1.77, -17.672], [-3.069, 6.514, -17.697], [-0.804, 9.594, -17.627], [-3.833, 11.714, -17.613], [-6.007, 8.56, -17.655], [-3.415, 9.11, -17.589], [-3.859, 4.719, -15.974], [-1.09, 2.847, -15.942], [-7.492, 7.21, -15.889], [-1.379, 5.52, -15.854], [1.523, 3.517, -15.791], [-4.571, 9.944, -15.701], [-2.191, 8.271, -15.734], [-6.506, 4.797, -15.64], [3.556, 6.361, -15.685], [0.662, 8.471, -15.677], [-4.805, 7.156, -15.632], [0.826, 5.681, -14.362], [-2.905, 6.222, -13.859], [-2.977, 9.537, -13.763], [-6.391, 8.52, -13.782], [-2.038, 1.664, -13.716], [-4.748, 3.705, -13.594], [-8.39, 5.891, -13.521], [0.06, 4.946, -11.443], [2.275, 3.556, -11.2], [-2.039, 3.382, -11.179], [-4.569, 4.359, -11.007], [-4.51, 11.366, -11.046], [-2.537, 9.626, -10.962], [-6.686, 8.004, -9.078], [-2.243, 1.633, -8.985], [0.076, 6.162, -9.081], [-2.301, 7.714, -8.989], [-4.598, 6.116, -8.973], [0.043, 0.071, -8.752], [-4.551, 4.701, -6.714], [-2.259, 9.512, -6.794], [-4.467, 11.044, -6.708], [2.258, 3.279, -6.748], [0.016, 4.761, -6.775], [-2.252, 3.312, -6.728], [-4.501, 6.213, -4.5], [-2.25, 7.905, -4.5], [-4.501, 12.537, -4.5], [-6.751, 7.905, -4.5], [0.0, 6.213, -4.5], [2.25, 7.905, -4.5], [-4.501, 4.744, -2.25], [-2.25, 9.598, -2.25], [-4.501, 11.068, -2.25], [2.25, 3.273, -2.25], [0.0, 4.744, -2.25], [-2.25, 3.273, -2.25], [-4.501, 6.213, 0.0], [-2.25, 7.905, 0.0], [-4.501, 12.537, 0.0], [-6.751, 7.905, 0.0], [0.0, 6.213, 0.0], [2.25, 7.905, 0.0], [-4.501, 4.744, 2.25], [-2.25, 9.598, 2.25], [-4.501, 11.068, 2.25], [2.25, 3.273, 2.25], [0.0, 4.744, 2.25], [-2.25, 3.273, 2.25], [-4.501, 6.213, 4.5], [-2.25, 7.905, 4.5], [-4.501, 12.537, 4.5], [-6.751, 7.905, 4.5], [0.0, 6.213, 4.5], [2.25, 7.905, 4.5], [-4.468, 4.732, 6.737], [-2.214, 9.585, 6.783], [-4.452, 11.079, 6.723], [2.291, 3.311, 6.723], [0.001, 4.702, 6.701], [-2.245, 3.217, 6.804], [-8.897, 6.286, 8.922], [-0.006, 6.203, 8.901], [-4.459, 6.214, 8.96], [-6.661, 7.97, 8.982], [-2.203, 7.909, 9.049], [2.27, 7.849, 9.064], [2.412, 3.549, 11.02], [-4.173, 11.01, 11.035], [-0.048, 4.594, 11.051], [-1.825, 9.428, 11.405], [-4.461, 4.979, 11.28], [-2.387, 3.24, 11.331], [0.408, 8.304, 13.306], [-3.755, 11.981, 13.437], [-0.257, 5.278, 13.576], [-3.047, 7.566, 13.784], [-0.565, 1.923, 13.827], [-6.281, 9.424, 13.875], [-4.816, 5.312, 14.168], [-1.957, 5.992, 15.654], [-4.918, 8.056, 15.701], [-7.827, 7.923, 15.618], [1.377, 4.447, 15.683], [-4.032, 3.205, 15.706], [-6.964, 5.294, 15.744], [3.156, 6.794, 15.714], [-1.21, 3.336, 15.748], [0.525, 6.949, 15.766], [-2.213, 8.927, 15.884], [-4.875, 10.755, 15.863], [0.064, 2.49, 17.54], [-0.741, 7.789, 17.6], [-6.322, 9.326, 17.632], [-0.346, 5.131, 17.615], [-2.576, 1.99, 17.628], [-3.669, 9.839, 17.648], [-8.59, 6.196, 17.688], [-3.345, 7.213, 17.682], [-5.555, 4.126, 17.72], [-5.994, 6.724, 17.754], [-2.922, 4.583, 17.716], [2.279, 5.654, 17.84], [-7.442, 7.754, 19.618], [-5.206, 10.928, 19.621], [-1.477, 3.565, 19.6], [0.782, 6.72, 19.611], [-4.436, 5.66, 19.645], [-2.19, 8.825, 19.574], [-7.087, 5.135, 19.646], [-4.836, 8.301, 19.633], [-1.085, 0.934, 19.607], [1.153, 4.059, 19.588], [-4.076, 3.012, 19.625], [-1.815, 6.186, 19.613], [0.033, 2.496, 21.545], [2.289, 5.664, 21.549], [-2.946, 4.606, 21.542], [-0.699, 7.762, 21.544], [-5.957, 6.719, 21.556], [-3.709, 9.878, 21.558], [-8.596, 6.198, 21.549], [-6.358, 9.361, 21.555], [-2.572, 1.967, 21.546], [-0.316, 5.117, 21.551], [-5.565, 4.086, 21.565], [-3.327, 7.233, 21.552], [-1.477, 3.564, 23.492], [0.799, 6.704, 23.494], [-4.45, 5.669, 23.458], [-2.203, 8.828, 23.532], [-7.431, 7.759, 23.484], [-5.218, 10.928, 23.492], [-1.081, 0.932, 23.483], [1.154, 4.07, 23.529], [-4.05, 3.003, 23.481], [-1.807, 6.181, 23.479], [-7.099, 5.148, 23.475], [-4.837, 8.313, 23.471]]}}], "notes_on_the_results": {"notes": ["at electron barriers under 0.14 eV the Fermi level is inside r²SCAN's own conduction band, whose electrons may hold the barrier up", "the search could add or remove atoms at the chemical potentials given, as if from a reservoir, and the interface energy includes what that gained; had the two crystals been their only source, with pure elements left over or the alloy's proportions shifted, the same cells would give 1.70 J/m², or less if those elements reacted in turn"]}, "run_times": ["structure search with the learned potential PET-MAD, 7 runs (106 to 166 atoms): 448 to 1,411 s each on 16 vCPUs (AMD EPYC, Intel Xeon).", "r²SCAN relaxation in our DFT code, 4 runs (162 to 166 atoms): 508 to 1,281 s each on 16 vCPUs (AMD EPYC, Intel Xeon).", "r²SCAN single point in our DFT code (162 atoms): 324 s on 60 vCPUs (AMD EPYC).", "r²SCAN single point in our DFT code, 3 runs (162 to 166 atoms): 158 to 272 s each on 60 vCPUs (AMD EPYC)."]}